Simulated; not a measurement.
{"formula": "CuGa4Al", "space_group": "I4/mcm", "property": "relaxed structure and formation energy", "method": {"name": "r²SCAN", "program": "dft", "known_error": "On alloys and other crystals with few anions or none in our tests, it missed measured formation enthalpies by 0.05 eV per atom and volumes by 1.5% on average. Its competing phases and elements may have used any of our builds. Put on one zero, their energies agreed within 0.13 meV per atom in nine of ten, but about one magnetic run in fifty ended in another state."}, "notes": ["A learned potential took the relaxation's first steps, and DFT finished it. No distortion of lower symmetry was looked for, except any that an order of spins or orbitals brings, so the crystal may be unstable against one.", "The hull is built from a list of measured and predicted phases of these elements, in the same method. Most of those were relaxed by a learned potential and then loosely by DFT, which in a few left the potential's cell as it was.", "In our tests the cohesive energies of 22 transition metals missed by 0.4 eV per atom on average, and a compound carries its elements' errors in proportion.", "The states at the Fermi level are averaged over about 0.1 eV.", "The formation energy is relative to fcc Cu, α-Ga and fcc Al.", "Our list of phases has no other structure of this formula, so none was compared."], "structure": {"cell": {"a": 6.253, "c": 10.068}, "sites": [["Cu", "4a", 0, 0, 0.25], ["Ga", "16l", 0.1498, 0.6498, 0.1387], ["Al", "4c", 0, 0, 0]], "relaxed_in": "r²SCAN", "before_relaxation": {"source": "a calculated one from the Alexandria database", "space_group": "I4/mcm", "cell": {"a": 6.322, "c": 10.249}, "sites": [["Cu", "4a", 0, 0, 0.25], ["Ga", "16l", 0.1507, 0.6507, 0.1375], ["Al", "4c", 0, 0, 0]]}}, "values": {"formation_energy_eV_per_atom": 0.004, "energy_above_hull_meV_per_atom": 88, "cohesive_energy_eV_per_atom": 3.14, "band_gap_eV": 0.0, "states_at_fermi_level_per_eV_per_atom": 0.3, "unenhanced_sommerfeld_coefficient_mJ_per_K2_per_mol_of_atoms": 0.71, "density_g_per_cm3": 6.23, "volume_Å3_per_atom": 16.4, "magnetic_order": "none", "dimensions_of_bonding": 3, "is_polar": false, "nearest_neighbours_Å": {"Cu–Al": 2.52, "Cu–Ga": 2.63}, "neighbours": {"Cu": "2 Al at 2.52 Å and 8 Ga at 2.63 Å", "Ga": "2 Cu at 2.63 Å, 5 Ga at 2.65 to 2.92 Å and 2 Al at 2.76 Å", "Al": "2 Cu at 2.52 Å and 8 Ga at 2.76 Å"}, "lowest_mixture_of_other_formulas": [{"formula": "CuGaAl", "space_group": "F-43m", "share_of_atoms": 0.5, "formation_energy_eV_per_atom": -0.168, "structure_is_from": "Alexandria"}, {"formula": "Ga", "share_of_atoms": 0.5}], "energy_above_that_mixture_meV_per_atom": 88}, "notes_on_the_results": {"notes": ["The relaxed crystal is itself among the listed phases, one from Alexandria.", "No moments survive from a start with parallel spins."]}, "run_times": {"relaxation_and_ground_state": ["The learned potential PET-MAD, first guess at the structure, which DFT may not use (12 atoms): 12 s on 4 vCPUs (AMD EPYC).", "r²SCAN single point, 4 runs (12 atoms): from 9 s (200 k-points, light settings) to 19 s (432 k-points) on 4 vCPUs (AMD EPYC), summing to 55 s.", "r²SCAN relaxation, 2 runs (12 atoms, 5 steps): 9 s (200 k-points) and 13 s (432 k-points) on 16 vCPUs (AMD EPYC).", "r²SCAN single point with band energies (12 atoms, 245 k-points, bands at 105 k-points): 11 s on 16 vCPUs (AMD EPYC).", "Together these used 13 vCPU-minutes."]}}